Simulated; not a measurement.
{"step": "NO* → N* + O*", "face": "δ-Ni₂Si(100)", "about": "Part of a network of reactions for the thermal atomic layer deposition of Ni2Si on itself. The slab was cut from the crystal at rev-vdW-DF2's lattice (a = 5.016, b = 3.715, c = 7.040 Å), and is 6.9 Å thick, with its lowest 44% of atoms held and Ni outermost. In rev-vdW-DF2 it had the lowest surface energy, by only 1 to 3%, of 57 endings of 9 low-index faces that aren't polar, each in its smallest cell, at chemical potentials midway between those of the film's equilibria with its two neighbouring solids. In rev-vdW-DF2's tests of this slab with Cl, CO and an adatom, a finer k-mesh than the energies' moved an energy of adsorption by up to 0.007 eV (0.5%), a wider cell (where the site was the same) by 0.009 eV (0.7%), and more held layers by 0.07 eV (5.0%), where the percentages are of those energies' mean size. The film is taken to be this form of the crystal, though it may grow in another, or be amorphous.", "method": "Plane-wave PAW DFT in our DFT code. rev-vdW-DF2 made the structures and vibrations, from starts that learned potentials proposed, and r²SCAN+rVV10, optB88-vdW and RPBE are single points on those structures. optB88-vdW is close kin to rev-vdW-DF2, so their agreement shows little, and RPBE has no dispersion, so it binds large fragments too weakly. A star marks what is adsorbed. Each fragment is alone in its cell on a clean face, where a film that grows is crowded and rough. Energies are electronic, with no zero-point energy unless they say so. The slab is Ni48Si24, with its lowest 32 atoms held, in a cell of 1.05 nm² by 22.5 Å, with a dipole correction. Its k-mesh is 2×2 shifted for structures and 3×3 for energies, which are extrapolated from a Gaussian smearing of 0.2 eV. Each energy had a search for lower electronic states. rev-vdW-DF2's also tested for a magnet, and the other methods have spin only where it found one. Wavenumbers are with the slab held still, so by the reduced mass the stretch of a bond to one of its atoms is too low, by up to about half where that atom is much the lighter. Reactants and products are each at their lowest found, and apart, from runs that aren't among those timed here. Atoms count as bonded within 1.22 times the sum of their covalent radii plus 0.1 Å, and hollows of different stacking aren't told apart.", "search": "The learned potential PET-MAD began 18 scans and 40 guesses with the bonds half made, and refined the lowest, which it also tried at 24 other places. Another learned potential climbed from 32 copies of the lowest tops. DFT tried 2 of the lowest paths, and a lower one may exist. Moves between sites and conformers are taken to be faster than the step. One calculator jumped between all these structures, which is the likely cause of any warning on its trajectory's energy.", "known_errors": ["Against 15 barriers of small molecules on Ru, Rh, Ir and NiAl, derived from measurements (three are those of functionals that match molecular beams, one of them RPBE), the mean absolute error was 0.41 eV (46% of the mean size) in rev-vdW-DF2, 0.50 (55%) in r²SCAN+rVV10, 0.35 (39%) in optB88-vdW and 0.16 (18%) in RPBE. On average rev-vdW-DF2 put the 7 from the gas 0.56 eV (77%) too low, the 5 splittings on the surface 0.29 eV (31%) too low and the 3 recombinations 0.28 eV (22%) too high. In rev-vdW-DF2, 29 differences between them of over 0.2 eV (0.87 on average) were 58% off, and 86% had the right sign. So rev-vdW-DF2 missed our pass mark (0.2 eV and 25%, with differences under 50% off and 85% right in sign). RPBE met it. Trends between faces are barely tested. No measured case had a halogen, a precursor or a large ligand, or was on Mo or a silicide.", "A random 162 steps were searched again on PET-MAD alone, about three times as hard and from another seed. In rev-vdW-DF2 its top was over 0.1 eV lower (about 14% of a typical barrier) in 24, and that much higher in 11. Only 10 of the lower ones were converged saddles that lead to the products, and those were at most 0.5 eV lower.", "As a test of the program alone, VASP made r²SCAN+rVV10 single points on the same structures for 1099 steps of smaller fragments without spin. Its barriers differed from our DFT code's by a mean 0.004 eV (0.6% of their mean size), and by at most 0.03."], "outcome": "The top is a saddle that was converged on DFT's forces, with a negative curvature along its mode. DFT relaxations from its two sides gave the structures before and after it. Those could stop at 0.05 eV/Å, so either may be a shelf and no true minimum.", "top_above_the_reactants_eV": {"rev-vdW-DF2": 1.03, "r²SCAN+rVV10": 0.96, "optB88-vdW": 1.02, "RPBE": 1.37, "range": "0.41 eV, 37% of their mean size (0.07 eV without RPBE)"}, "reaction_energy_eV": {"rev-vdW-DF2": -1.4, "r²SCAN+rVV10": -1.7, "optB88-vdW": -1.48, "RPBE": -0.91, "range": "0.79 eV, 58% of their mean size (0.30 eV without RPBE)", "signs": "agree"}, "rates": {"about": "By transition-state theory, at kT/h over the highest in free energy of the top and the two sides, with no tunnelling, diffusion or count of equivalent paths. Where two fragments meet, a constant is per site, and is to be multiplied by both coverages. The adsorbate's atoms vibrate harmonically on a rigid slab, with imaginary modes and those under 50 cm⁻¹ raised to that, which understates the entropy of what is loosely bound.", "°C": [200, 300, 400], "forward": {"rev-vdW-DF2_zero_point_change_to_the_top_eV": -0.07, "rev-vdW-DF2_prefactor_over_the_top_at_300_°C_per_s": "5.2e+11", "log10_rate_constant_per_s": {"rev-vdW-DF2": [1.5, 3.3, 4.6], "r²SCAN+rVV10": [2.2, 3.9, 5.1], "optB88-vdW": [1.5, 3.3, 4.6], "RPBE": [-2.2, 0.3, 2.0], "range": [4.4, 3.6, 3.1], "range_without_RPBE": [0.7, 0.6, 0.5]}}, "backward": {"rev-vdW-DF2_zero_point_change_to_the_top_eV": -0.05, "rev-vdW-DF2_prefactor_over_the_top_at_300_°C_per_s": "9.8e+12", "log10_rate_constant_per_s": {"rev-vdW-DF2": [-12.4, -7.9, -4.7], "r²SCAN+rVV10": [-14.9, -10.0, -6.5], "optB88-vdW": [-13.2, -8.5, -5.3], "RPBE": [-10.9, -6.7, -3.7], "range": [4.0, 3.3, 2.8], "range_without_RPBE": [2.5, 2.1, 1.8]}}}, "in_rev-vdW-DF2": {"apart": {"NO*": "N to 1 Ni", "N*": "N to 3 Ni and 1 Si", "O*": "O to 1 Ni and 1 Si"}, "along_the_path": {"before": {"eV_against_the_top_on_the_structures_mesh": -0.34, "parting_N1–O2_Å": 1.25, "bonded": "N to 2 Ni; O to 1 Ni"}, "top": {"eV_against_the_top_on_the_structures_mesh": 0.0, "parting_N1–O2_Å": 1.53, "bonded": "N to 2 Ni and 1 Si; O to 2 Ni and 1 Si"}, "after": {"eV_against_the_top_on_the_structures_mesh": -1.94, "parting_N1–O2_Å": 2.71, "bonded": "N to 2 Ni and 1 Si; O to 2 Ni and 1 Si"}}, "at_the_top": {"bonds_to_the_slab_Å": {"N1–Ni(s)": [1.84, 1.88], "N1–Si(s)": [2.07], "O2–Ni(s)": [1.99, 2.05], "O2–Si(s)": [2.08]}, "own_bonds_Å": {"N1–O2": 1.53}, "bader_charge_e": -1.41, "bader_charges_e": {"N1": -0.65, "O2": -0.76}, "work_function_eV": {"clean": 4.95, "with_it": 5.15}, "d_band_centre_of_the_bonded_atoms_when_clean_eV": -1.48, "largest_move_of_a_slab_atom_Å": 0.51, "wavenumbers_cm-1": "98i 189 286 411 467 499", "structure_Å": "N1 0.00 0.00 0.77; O2 1.13 -1.03 0.82; Si(s) 0.55 -0.61 -1.13; Ni(s) 0.06 1.51 -0.34; Ni(s) -1.66 -0.29 0.04; Ni(s) 2.74 -1.01 -0.46; Ni(s) 0.98 -2.86 0.04"}}, "run_times": ["a search for a fragment's poses with the learned potential PET-MAD (74 atoms): 192 s on 16 vCPUs (AMD EPYC).", "a search for a step's saddles with the learned potential PET-MAD (74 atoms): 1,069 s on 16 vCPUs (AMD EPYC).", "rev-vdW-DF2 search for a saddle and its ends in our DFT code, with the learned potential PET-MAD choosing the steps, 2 runs (74 atoms): 152 to 1,597 s each on 16 vCPUs (Intel Xeon).", "rev-vdW-DF2 relaxation of a slab in our DFT code (72 atoms): 23 s on 16 vCPUs (AMD EPYC).", "rev-vdW-DF2 single point on a slab in our DFT code, with a search for lower electronic states, 3 runs (72 to 74 atoms): 21 to 256 s each on 16 vCPUs (AMD EPYC, Intel Xeon).", "r²SCAN+rVV10 single point on a slab in our DFT code, with a search for lower electronic states, 2 runs (72 to 74 atoms): 89 to 251 s each on 16 vCPUs (AMD EPYC, Intel Xeon).", "optB88-vdW single point on a slab in our DFT code, with a search for lower electronic states, 2 runs (72 to 74 atoms): 32 to 58 s each on 16 vCPUs (AMD EPYC).", "RPBE single point on a slab in our DFT code, with a search for lower electronic states, 2 runs (72 to 74 atoms): 26 to 89 s each on 16 vCPUs (AMD EPYC).", "searches for saddles and their ends with a learned potential, and not DFT (74 atoms): 27 s on one shared H100.", "rev-vdW-DF2 force constants of an adsorbate by finite differences in our DFT code (74 atoms): 166 s on 16 vCPUs (Intel Xeon)."]}